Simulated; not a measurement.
{"formula": "InSiTe", "space_group": "R-3m", "property": "point defect", "of": {"defect": "Te vacancy"}, "method": {"name": "HSE06 supercell at one k-point, with the atoms held where r²SCAN+rVV10 left them after a search in PBEsol, and corrected for its size", "program": "VASP 6.6.1, with our DFT code for the band gap and the permittivities, and pydefect 0.10.1 for the correction", "known_error": "Seven anion vacancies' levels were 0.5 eV from measured ones on average."}, "notes": ["Charges from +2 to −2 were calculated, in a supercell of 48 atoms whose images lie 10.9 Å apart. There, at one mean-value k-point, away from Γ, VASP relaxed 15 defect structures with PBEsol, and then, with r²SCAN+rVV10, the best at each charge that the defect held. A relaxation stops, often at its first step in the second functional, once it is predicted to gain under 4 meV more in the first or 8 meV in the second, and that gain is counted. One that runs out of steps may have up to 50 meV left. The size correction (after Kumagai and Oba) uses a static permittivity of 9.0 to 12.2 by axis.", "The remaining notes are on the crystal's structure and ground state.", "Without spin–orbit coupling, a narrow gap in r²SCAN+rVV10 of a compound of Sb, Te, Hg or Tl can be too wide as well as too narrow.", "With spin–orbit coupling a gap in r²SCAN+rVV10 is usually too narrow, so it needn't be nearer the real one than the gap without."], "caution": "The crystal's structure or ground state is in some doubt; see the notes after the results.", "structure": {"cell": {"a": 4.104, "c": 36.788}, "sites": [["In", "6c", 0, 0, 0.2463], ["Si", "6c", 0, 0, 0.1761], ["Te", "6c", 0, 0, 0.3799]], "relaxed_in": "r²SCAN+rVV10", "starting_structure": "a guess, made by putting other elements into a structure that a learned potential had relaxed, and scaling its cell"}, "values": {"host_band_gap_eV": 0.9, "stable_charges": [0], "transition_levels": []}, "ground_state": {"method": "r²SCAN+rVV10", "program": "our DFT code", "energy_above_hull_meV_per_atom": 100, "magnetic_order": "none"}, "notes_on_the_results": {"notes": ["VASP then ran HSE06 on three of the defect's structures and on the perfect cell, with the atoms held. Those are the states that were stable in r²SCAN or might become so, and the hybrid hasn't tested any other charge. The valence-band top is the perfect cell's highest level, moved by r²SCAN's step from its k-point to the true top, and the gap of 0.9 eV is HSE06's by our DFT code. These values leave out spin–orbit coupling, which narrows the ground state's gap by 0.11 eV.", "The defect is neutral at every Fermi level, with no level found in the gap. No positive state was found to be stable in the gap. No negative state was found to be stable in the gap (though the crossing (0/−1) lies only 0.01 eV inside the conduction band).", "Counting from the valence-band top, the study from r²SCAN+rVV10's energies, in the same gap, has (0/−1) at 0.81 eV.", "At a charge of 0, its 3 nearest In (at first 2.80 Å away) move about 0.4 Å inwards.", "The remaining notes are on the crystal's structure and ground state.", "The crystal's relaxation moved far from the starting structure."]}, "run_times": {"this_property": ["Our DFT code, r²SCAN single point, 2 runs (6 atoms): 5 s (256 k-points) and 7 s (64 k-points) on 4 vCPUs (AMD EPYC).", "Our DFT code, r²SCAN single point with band energies, 2 runs (6 atoms, 128 k-points): 5 s (bands at 3 k-points) and 8 s (bands at 89 k-points) on 4 vCPUs (AMD EPYC).", "Our DFT code, HSE06 single point with band energies (6 atoms, 100 k-points, bands at 1 k-point): 41 s on 16 vCPUs (AMD EPYC).", "Our DFT code, r²SCAN single point with band energies (6 atoms, 98 k-points, bands at 4 k-points): 6 s on 4 vCPUs (AMD EPYC).", "Our DFT code, r²SCAN DFPT Γ-point phonons, permittivity and Born charges with their ground state (6 atoms, 256 k-points, further k-points of its own for the field's response): 70 s on 16 vCPUs (AMD EPYC).", "pydefect, finite-size charge corrections, 18 runs: 2 to 4 s each on 4 vCPUs, summing to 50 s.", "Its runs, timed or not, include those on the perfect crystal, and the semilocal search for the defect's structures."]}}